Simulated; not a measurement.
{"material": "amorphous As₅₀S₅₀", "nominal_atomic_percent": {"As": 50.0, "S": 50.0}, "how_its_cells_were_made": "A learned potential (a NEP) cooled 6 melts of about 100 atoms (starting temperature 1200 K) at 0.7 K/ps, under 0.3 GPa, and another, PET-MAD, annealed them. VASP, in r²SCAN+rVV10 without spin, then relaxed each glass's atoms and volume at 0 K. The melts were cooled under a load, which was chosen to bring six trial glasses near their measured densities. So fast a quench leaves more disorder than a real glass has, and the composition may really crystallise or unmix.", "cell": "Number 4 of 6. One cell's values scatter about the glass's.", "atoms_in_the_cell": {"As": 50, "S": 50}, "structure": {"method": "A learned potential's quench, last relaxed in r²SCAN+rVV10 by our DFT code.", "cubic_cell_side_angstrom": 13.886, "positions_angstrom": {"As": [[6.99, 11.7, 9.02], [13.85, 4.53, 1.27], [7.48, 7.18, 2.79], [3.96, 2.0, 4.55], [1.62, 13.35, 12.35], [11.54, 4.29, 10.86], [7.15, 11.64, 6.53], [5.48, 8.96, 8.03], [0.14, 8.82, 12.33], [5.75, 9.01, 11.7], [0.62, 13.47, 8.02], [7.73, 1.09, 7.14], [2.03, 2.57, 6.03], [1.43, 7.02, 3.41], [3.35, 9.85, 8.98], [8.07, 4.79, 9.54], [6.59, 10.05, 0.89], [1.91, 10.16, 3.52], [4.4, 4.27, 3.69], [12.62, 10.0, 9.63], [4.86, 10.73, 6.34], [9.45, 3.03, 10.67], [9.25, 11.15, 11.63], [4.67, 3.77, 11.77], [4.68, 4.37, 9.3], [7.64, 0.14, 9.44], [13.3, 10.28, 6.12], [10.78, 4.76, 13.21], [12.57, 1.17, 8.58], [4.65, 8.65, 0.06], [10.38, 6.28, 4.75], [5.71, 6.83, 5.44], [0.59, 5.54, 12.41], [9.09, 13.54, 4.45], [11.37, 12.9, 3.75], [10.86, 6.11, 9.26], [11.18, 13.21, 1.31], [8.47, 13.55, 13.38], [1.64, 2.59, 9.19], [11.67, 2.68, 3.14], [4.46, 12.35, 2.52], [8.69, 2.1, 4.06], [1.9, 11.28, 13.84], [4.58, 1.6, 1.2], [5.34, 0.81, 10.12], [13.5, 5.18, 5.59], [12.83, 1.26, 11.12], [6.19, 5.72, 12.42], [8.22, 8.83, 4.58], [0.64, 12.66, 1.59]], "S": [[9.1, 3.26, 12.9], [4.45, 7.09, 7.29], [5.78, 10.55, 2.99], [13.34, 8.78, 7.87], [6.03, 0.05, 2.11], [9.1, 10.87, 9.4], [1.88, 4.43, 0.06], [7.21, 12.07, 12.15], [0.88, 2.4, 11.32], [10.17, 13.26, 11.9], [2.84, 1.48, 2.66], [9.57, 13.72, 6.67], [12.7, 11.52, 0.86], [5.16, 6.99, 10.85], [8.27, 8.61, 1.19], [12.77, 0.77, 3.76], [3.92, 10.21, 11.15], [13.3, 6.52, 0.28], [12.12, 8.3, 11.09], [4.96, 2.33, 8.41], [0.76, 0.61, 0.22], [5.88, 4.56, 5.39], [1.3, 6.68, 5.65], [4.02, 12.11, 0.28], [0.74, 10.28, 10.73], [12.77, 12.25, 7.16], [7.75, 7.35, 6.29], [3.28, 8.34, 3.52], [6.19, 13.64, 6.14], [9.12, 5.69, 2.91], [6.29, 2.2, 11.64], [1.63, 10.59, 5.78], [5.04, 6.48, 0.37], [9.24, 12.07, 1.08], [0.11, 8.86, 3.08], [13.56, 3.13, 8.19], [8.93, 6.74, 10.28], [3.9, 11.88, 8.07], [2.39, 4.7, 9.29], [1.75, 7.35, 11.71], [13.58, 12.98, 11.17], [9.77, 2.06, 2.05], [0.65, 3.49, 4.44], [5.67, 3.45, 1.94], [10.47, 3.04, 5.09], [9.68, 4.61, 7.95], [12.41, 5.95, 3.74], [10.41, 8.53, 4.45], [1.5, 0.38, 6.01], [12.34, 3.22, 0.07]]}}, "density": {"method": "The volume that VASP's r²SCAN+rVV10 gave after the learned potential's quench.", "known_error": "It was about 4% under the measured density in 32 chalcogenide glasses and films.", "g_per_cm3": 3.32}, "thermal_conductivity": {"method": "Calculated by the harmonic theory of Allen and Feldman, in r²SCAN+rVV10 without spin, by our plane-wave PAW DFT code. That relaxed the cell's atoms again at its volume, to 0.003 eV/Å, and found its force constants by perturbation theory, at 300 eV and Γ. They were interpolated to 4×4×4 wavevectors, with the long-ranged forces of the Born charges. A mode's diffusivity sums its couplings to the others by the heat flux, and we gave that sum's delta function a Gaussian's standard deviation of 0.55 meV, which is four spacings of the lower half of the modes. The modes have Bose–Einstein statistics, and the structure is frozen at every temperature. Anharmonicity, the long free paths of sound waves, any electrons' heat and a film's interfaces are left out.", "known_error": "It usually reads low, and it failed its check on changes. For about 35 chalcogenide glasses and films at room temperature, it gave a median of about 0.75 of the measured value, and 0.6 to 1.15 for eight in ten. Most bulk selenides read about 0.7, as did Ge₂Sb₂Te₅, the best-measured film, while one laboratory's films and two Te-rich glasses mostly read high. It followed the changes among bulk Ge–Ga–Se glasses, but among like tellurides it did worse than assuming none. Other temperatures are unchecked, and many such glasses soften or crystallise below 600 K.", "at_300_k_w_per_m_k": 0.161, "along_x_y_and_z_at_300_k_w_per_m_k": [0.147, 0.179, 0.158], "by_temperature_w_per_m_k": {"100 K": 0.134, "150 K": 0.148, "200 K": 0.155, "250 K": 0.159, "300 K": 0.161, "400 K": 0.164, "500 K": 0.165, "600 K": 0.166}}, "dielectric_response": {"method": "Perturbation theory in r²SCAN+rVV10 by our DFT code, on one shifted k-point, with the ions' part from the harmonic modes at Γ. One soft mode can dominate that part in a cell.", "known_error": "These weren't checked against measurements, and defect levels in a quenched cell's gap can inflate them. In 99 chalcogenide cells the electronic constant was a median 6% above that of a method in VASP, and the static one 9%.", "electronic_dielectric_constant": 6.67, "static_dielectric_constant": 8.82, "mean_born_charges_e": {"As": 1.3, "S": -1.3}}, "run_times": ["r²SCAN+rVV10 relaxation, perturbation theory with a field and Allen–Feldman sums in our DFT code (100 atoms): 580 s on 16 vCPUs (AMD EPYC)."]}